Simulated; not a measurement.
{"formula": "GaAs", "space_group": "P6_3mc", "property": "point defect", "of": {"defect": "V on Ga's site"}, "method": {"name": "r²SCAN supercell at one k-point, searched from several starting structures in PBEsol, corrected for its size, and set against HSE06's band edges", "program": "VASP 6.6.1, with our DFT code for the band edges and the permittivity, and pydefect 0.10.1 for the correction", "known_error": "Twenty-nine levels of Ti to Cu, nearly all in tetrahedral semiconductors, were 0.2 eV from measured ones on average, but both in gaps of over 3.5 eV were 0.8 too high; formation energies were 0.5 eV off for Schottky and Frenkel pairs, nearly all in halides, and a like calculation of neutral oxygen vacancies was 0.8 eV off."}, "notes": ["Charges from +2 to −4 were calculated, in a supercell of 48 atoms whose images lie 10.4 Å apart. There, at one mean-value k-point, away from Γ, VASP relaxed 39 defect structures with PBEsol, and then, with r²SCAN, the best at each charge that the defect held. A relaxation stops, often at its first step in the second functional, once it is predicted to gain under 4 meV more in the first or 8 meV in the second, and that gain is counted. One that runs out of steps may have up to 50 meV left. The size correction (after Kumagai and Oba) uses a static permittivity of 12.7 to 13.4 by axis.", "Where V has a partly filled d or f shell, its levels are less sure, since r²SCAN misplaces such a shell."], "caution": "Some of these results are doubtful; see the notes after them.", "values": {"host_band_gap_eV": 1.34, "stable_charges": [0, -1], "transition_levels": [{"charges": "0/-1", "above_valence_band_eV": 1.14, "below_conduction_band_eV": 0.21}], "formation_energy_with_fermi_level_at_valence_band_top_eV": {"+2": 2.19, "+1": 1.52, "0": 1.22, "-1": 2.36, "-2": 4.29}, "formation_energy_with_fermi_level_in_mid_gap_eV": 1.22, "growth_for_these_energies": {"favours_the_defect": "most", "chemical_potentials_from_elements_at_0_K_eV": {"V": -1.32, "Ga": -0.89}, "in_equilibrium_with": ["solid VAs from the Materials Project"]}, "unpaired_electrons": {"0": 2, "-1": 3}, "capture_of_a_carrier": {"charge_before": -1, "captures": "hole", "zero_phonon_line_eV": 1.14, "relaxation_energy_eV": 0.13, "mean_phonon_energy_meV": 19, "huang_rhys_factor": 6.7, "classical_barrier_to_nonradiative_capture_eV": 1.99, "emission_peak_if_radiative_eV": 1.01, "emission_width_at_300_K_eV": 0.2}}, "measured": ["Measured on GaAs (F-43m): defect level above the valence band 1.27 eV (for V, acceptor).", "Measured on GaAs (F-43m): defect level above the valence band 1.29 eV (for V, single acceptor (0/-)).", "Measured on GaAs (F-43m): defect level below the conduction band 0.14 eV (for V, V-related electron trap, V on Ga site, acceptor, DLTS)."], "structure": {"cell": {"a": 3.994, "c": 6.587}, "sites": [["Ga", "2b", "1/3", "2/3", 0], ["As", "2b", "1/3", "2/3", 0.3739]], "relaxed_in": "r²SCAN", "starting_structure": "a calculated one from the Open Quantum Materials Database"}, "ground_state": {"method": "r²SCAN", "program": "our DFT code", "energy_above_hull_meV_per_atom": 11, "magnetic_order": "none"}, "notes_on_the_results": {"notes": ["Aligned by the mean electrostatic potential, HSE06's valence-band top lies 0.15 eV below r²SCAN's, and its conduction-band bottom 0.25 eV above r²SCAN's, whose gap is 0.94 eV with the supercell's settings. Unless it is said below, a deep level stays put while those edges move, so its depth changes by that edge's shift.", "No positive state was found to be stable in the gap (though the crossing (+1/0) lies only 0.29 eV inside the valence band).", "At a charge of 0, with two unpaired electrons and 88% of the atoms' spin on one V, it has 4 As at 2.47 Å, where Ga had 4 As at 2.45 Å. At a charge of −1, with three unpaired electrons and 87% of the atoms' spin on one V, it has 4 As at 2.49 Å, where Ga had 4 As at 2.45 Å.", "At a charge of −1 the defect can capture a hole from the valence-band top, which frees 1.14 eV. The atoms then move, by 2.4 amu^½ Å in mass-weighted distance, and give 0.13 eV to phonons, so the emission peaks at 1.01 eV. Of that relaxation, 0.02 eV is the correction for the cell's size, mostly for the ions' polarisation beyond it. The motion and its forces are only those within the cell. By the forces that set off that motion, the phonons' mean energy is 19 meV, and so the Huang–Rhys factor is 6.7. That makes the band 0.12 eV wide at half its height in the cold, and 0.20 eV at 300 K. The two states' parabolas cross 2.0 eV up, which is the classical barrier to capture without light. Any error in HSE06's gap passes into these energies. Stiff modes rule the phonons' mean energy, so the Huang–Rhys factor is a lower bound. This isn't the light of a transition within V's own d or f shells, which wasn't calculated. In our tests in GaN, this method's emission peaks were 0.15 to 0.9 eV too low.", "These numbers aren't settled, and are only for information. With the Fermi level at the valence-band top, the formation energy came out at 6.62 eV at a charge of −3 and 10.48 eV at −4.", "At a charge of −2, where it isn't stable, the last carriers may be the band's own, which only so small a cell holds near the defect. The level (0/−1) lies inside r²SCAN's own conduction band, and would leave the gap if it moved with that edge to HSE06's. Only the nearest neighbours are listed, so longer bonds may be left out.", "The remaining notes are on the crystal's structure and ground state.", "The crystal lies 11 meV per atom above another structure of this formula, a measured one (COD 9008845) in space group F-43m.", "At its size, the gap in r²SCAN is typically 20 to 40% too narrow, by our tests, and can be under half the real one."]}, "run_times": {"this_property": ["Our DFT code, r²SCAN single point (4 atoms, 144 k-points): 5 s on 4 vCPUs (AMD EPYC).", "Our DFT code, HSE06 single point with band energies (4 atoms, 196 k-points, bands at 1 k-point): 20 s on 16 vCPUs (AMD EPYC).", "Our DFT code, r²SCAN single point with band energies (4 atoms, 320 k-points, bands at 4 k-points): 7 s on 4 vCPUs (AMD EPYC).", "Our DFT code, r²SCAN DFPT Γ-point phonons, permittivity and Born charges with their ground state (4 atoms, 320 k-points, 1,152-point k-mesh for the density and further k-points of its own for the field's response): 88 s on 4 vCPUs (AMD EPYC).", "pydefect, finite-size charge corrections, 41 runs: 2 to 4 s each on 4 vCPUs, summing to 99 s.", "Its runs, timed or not, include those on the perfect crystal, and any on an element, but not those behind its hull of competing phases."]}}